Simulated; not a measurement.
{"formula": "Rh3Pt7", "space_group": "C2/m", "property": "magnetic ordering temperature, exchange couplings and magnons", "method": {"name": "r²SCAN linear response, with a classical Monte Carlo", "program": "The DFT code and UppASD 6.0.2"}, "notes": ["The spins are turned slightly, with all the electrons free to relax, and the energy is mapped on E = −Σ J e·e over pairs of unit vectors, so a positive J favours parallel spins.", "The model leaves out anisotropy, which can hold a collinear order against a small gain.", "The Curie–Weiss temperature is much rougher than an ordering temperature, and can have the wrong sign where couplings compete.", "A coupling's neighbours are the number of such pairs that an atom of its first site has, on average.", "An element's sites are numbered as they come in the structure.", "The values leave out spin–orbit coupling.", "The remaining notes are on the crystal's structure and ground state.", "The magnetic orders were compared without spin–orbit coupling, which is strong on Rh, and can change which is lowest.", "r²SCAN can give a metal moments that are too large, or that the real one lacks, and can choose the wrong order."], "caution": "Some of these results are doubtful; see the notes after them.", "values": {"curie_temperature_K": null, "mean_field_temperature_K": 541, "curie_weiss_temperature_K": 404, "model_keeps_the_order": false, "magnon_bandwidth_meV": null, "mean_spins_with_what_they_induce_μB": {"Rh1": 0.89, "Rh2": 0.96, "Pt1": 0.4, "Pt2": 0.43, "Pt3": 0.44, "Pt4": 0.37}, "chief_couplings": [{"pair": "Rh2–Pt3", "distance_Å": 2.72, "neighbours": 1, "J_meV": 20.2}, {"pair": "Rh2–Pt3", "distance_Å": 2.76, "neighbours": 2, "J_meV": 13.4}, {"pair": "Rh2–Rh2", "distance_Å": 2.72, "neighbours": 2, "J_meV": 25.3}, {"pair": "Pt2–Pt3", "distance_Å": 2.75, "neighbours": 2, "J_meV": 10.7}, {"pair": "Rh2–Pt2", "distance_Å": 2.75, "neighbours": 3, "J_meV": 15.0}, {"pair": "Rh2–Pt2", "distance_Å": 2.78, "neighbours": 1, "J_meV": 13.7}, {"pair": "Rh1–Pt4", "distance_Å": 2.76, "neighbours": 4, "J_meV": 11.8}, {"pair": "Pt1–Pt4", "distance_Å": 2.76, "neighbours": 4, "J_meV": 8.5}, {"pair": "Pt1–Pt3", "distance_Å": 2.77, "neighbours": 4, "J_meV": 9.1}, {"pair": "Pt3–Pt4", "distance_Å": 2.77, "neighbours": 3, "J_meV": 8.4}, {"pair": "Rh1–Pt3", "distance_Å": 2.77, "neighbours": 4, "J_meV": 12.4}]}, "structure": {"cell": {"a": 14.11, "b": 3.898, "c": 5.53, "beta": 101.17}, "sites": [["Rh", "2a", 0, 0, 0], ["Rh", "4i", 0.2022, 0, 0.5992], ["Pt", "2c", 0, 0, 0.5], ["Pt", "4i", 0.1997, 0, 0.1007], ["Pt", "4i", 0.3986, 0, 0.6989], ["Pt", "4i", 0.4007, 0, 0.2009]], "relaxed_in": "r²SCAN", "starting_structure": "a calculated one from the Alexandria database"}, "ground_state": {"method": "r²SCAN", "program": "dft", "energy_above_hull_meV_per_atom": 8, "magnetic_order": "ferromagnetic"}, "notes_on_the_results": {"notes": ["In this calculation it is a metal.", "All of one atom's couplings add up to: Rh1 +105, Rh2 +154, Pt1 +125, Pt2 +147, Pt3 +149, Pt4 +106 meV. The model fades them out between 12 and 24 Å, and each sum is of the faded ones, though the chief couplings are given whole. Couplings that aren't listed change these sums markedly.", "Cooled in UppASD, the model ends in a spiral with a period of about 45 Å, 0.26 meV per spin below this order. That gain is 0.4% of the cooled state's energy. In that state the Rh1–Rh2 pairs at 5.54 Å that are parallel in this order have a mean cosine of +0.92, and the Rh2–Pt2 pairs at 13.81 Å that are parallel in this order have a mean cosine of +0.36.", "In a classical Monte Carlo (UppASD) the cooled state orders at 320 K, against 541 K in mean field. Since that state isn't the collinear order that was calculated, only the mean-field figure, which is nearly the same for both, is given as a value. Moments this small change their size as they turn, which the model leaves out, so the temperatures may be wrong by a factor of two or more.", "The response is on a k-mesh of 720 points, with a smearing of 0.1 eV.", "A metal's distant couplings converge slowly. In our test on 142 metals of up to 16 atoms, by the force theorem, a k-mesh 1.5 times as fine, with the couplings faded out by 36 Å, changed the mean-field temperature by a median 1%. It changed those stiffnesses and magnon speeds that we would give as values by a median 3%, and one in ten by over 14%, and it reversed the order's stability against small turns in 9 of the metals."]}, "run_times": {"this_property": ["r²SCAN single point (10 atoms, 135 k-points, spin-polarised, light settings): 19 s on 4 vCPUs (AMD EPYC).", "r²SCAN single point with exchange couplings (10 atoms, 720 k-points, spin-polarised): 29 min on 16 vCPUs (Intel Xeon).", "UppASD, classical Heisenberg Monte Carlo temperature scan with the model's ground state (10 spins and 19,606 couplings per cell, supercells of some thousands of spins): 31 min on 4 vCPUs (AMD EPYC).", "Together these used 9.8 vCPU-hours."]}}